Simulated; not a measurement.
{"subject": "A step of wet etching: the Si–Ge bond of Si(GeH₃)₂(OH)–GeH₃, attacked in water by H₂O₂, as an oxidant, with 3 further water molecules", "context": "The cluster is a free molecule that stands for one site of SiGe, with no lattice to hold it. The etchant is met in peroxide baths. Clusters and etchants are crossed systematically, so this needn't be a workable etch, and one step's rate isn't a film's etch rate.", "cluster_smiles": "O[Si:1]([GeH3])([GeH3])[GeH3:2]", "etchant_smiles": "[OH:3][OH:4]", "numbered_atoms": "1 is the centre, 2 leaves it, and 3 or an atom like it attacks, and parts from 4. Protons on N, O, S and halogens are free to move, so the names are of the starting forms.", "total_charge": 0, "method": {"search": "A learned potential (OrbMol-v2), with a correction for the solvent that we fitted to DFT, searched at random for the complexes, intermediates and saddles, with protons passing directly or by way of the other molecules. It kept only paths on which the named etchant breaks the named bond, though a water may bind the centre too, and which leave the cluster's other bonds whole. So an attack by another of the molecules, on another bond or on a capping group may be faster. Most of that search ran on a quicker network that we taught to copy the potential, which then refined the lowest. All structures are closed shells, so no path by way of radicals, or of the solid's own electrons and holes, was searched.", "structures_and_vibrations": "B3LYP-D4 in PySCF, in a C-PCM continuum of water with SMD's radii (but at least 2 Å for metals), then converged the lowest candidates, followed each saddle downhill to both its ends by relaxations in short steps, and gave the vibrations, by differences of its forces. Its basis is def2-SVP on H to F, and def2-TZVP on heavier atoms without the main groups' f functions, with diffuse functions on N, chalcogens and halogens. Every structure, vibration and energy here is from DFT or beyond. ", "energies": "Final energies are single points by PySCF, in the def2-TZVPD basis with density fitting, in SMD's continuum of water at 25 °C, with SMD18's radii for Br and I and at least 2 Å for each metal. Elements past Kr have def2's scalar-relativistic core potentials, and there is no other relativity, no spin–orbit coupling and no counterpoise correction. The second continuum is C-PCM, with 1.2 times the van der Waals radii (1.32 Å for H, and at least 2.4 Å for metals) and no surface tensions. The values in a vacuum are on the same structures. There most ions with two or more negative charges don't bind their last electrons, which only the basis holds in. CCSD(T) is a composite estimate of its basis limit in a vacuum, with ωB97M-V's solvation energy added: Hartree–Fock in quadruple zeta, MP2's correlation extrapolated from triple and quadruple zeta (both by PySCF), and Psi4's DLPNO-CCSD(T) less its local MP2 in triple zeta, with its normal cut-offs, but for a tight one on pairs and looser ones on triples. The bases are jun-cc-pV(n+d)Z for H, B to F and Al to Cl, cc-pwCVnZ for the d block, and aug-cc-pwCVnZ less its highest diffuse shell for the heavier p block, with core potentials from Cu on. The d block's outer cores and the heavier p block's d shells are correlated, and other cores are frozen. On 14 small reactions of ours, the local approximation was 0.014 eV (0.6% of their mean size) from canonical CCSD(T) on average, and at most 0.04 eV (3%), and bound every complex a little too weakly.", "charges_and_bond_orders": "Charges, Wiberg's bond orders (both in intrinsic atomic orbitals) and frontier levels are ωB97M-V's in SMD. Atoms are numbered by their lines in that point's own structure, and angles are in degrees.", "free_energies": "A free energy adds to each method's energy the zero-point and thermal terms of a rigid rotor and harmonic oscillator, with Grimme's free-rotor entropy for soft modes, at 1 mol/L. Each state is the lowest arrangement that was found for it, with no symmetry number or entropy of conformers, so values are for one bond. Changes of conformer and of hydrogen bonds, the moves of protons away from an intermediate's centre or within the reactants' and products' complexes, and a metal's uptake of water are all taken to be fast.", "barriers_and_rates": "The barrier is the largest rise in free energy along the path, from the separate reactants, their complex, or any intermediate that is reached before that rise's top. B3LYP-D4, with estimated thermal terms, judges which minima off the path are so reached. But where such a minimum seemed deep enough to raise the barrier, and its way in lay within about 30 kJ/mol of that top, ωB97M-V at 25 °C settles it for all methods. Every method's barrier is along the path that is lowest by ωB97M-V, which needn't be its own lowest. Rates are Eyring's, with no tunnelling or recrossing. The continuum is that of pure water at 25 °C at every temperature, which is a rough stand-in for a hot or concentrated bath, and its own entropy is counted in the energy. Bringing molecules together costs a gas's entropy here, so a barrier from the separate reactants probably grows too fast with temperature, by roughly 15 kJ/mol in 100 K, and these rates give no reliable activation energy."}, "known_errors": "These calculations missed their check against measurements, in every method. On 31 measured rates of molecules in water, ωB97M-V's barriers are 13 kJ/mol (17%) off on average, which is over a hundredfold in rate. It orders 49 of 53 clearly different pairs of molecules' rates rightly, but its differences are about as far off as the measured ones are large. Against 19 etch rates of Si, Ge and their compounds, each taken as one site's barrier, it's 27 kJ/mol (30%) off, and orders only 16 of 21 clear pairs rightly, so it doesn't predict selectivities. Its 22 activation energies are 30 kJ/mol (51%) too low on average. No molecule tested an oxidation, fluoride's attack on Si, or any bond of Si or Ge but Si–O, and nothing tested HfO₂, ZrO₂, a low-k film or any III–V compound but AlN. For bonds of Ge, ωB97M-V rightly makes SiGe slower than Si in TMAH, but with a barrier 40 kJ/mol (46%) too high. That of Ge in H₂O₂ is 57 (83%) too high, which wrongly makes it slower than Si there, though it really etches far faster. In our oxidations by peroxides, ωB97M-V is on average 14 kJ/mol (about 12% of the barrier) above CCSD(T) at 100 highest saddles whose O–O is over 1.7 Å, by up to 49, but on average level with it at 292 shorter ones. So a barrier with a long O–O is probably too high, and its choice between two mechanisms with unlike O–O lengths is unreliable. The products' complex is the lowest oxidised form that was found, which may lie further steps beyond the last saddle. In our own tests, three new searches in place of the one, with an earlier and less thorough way of following them up, moved 102 barriers by 4 kJ/mol (6%) on average, 13 of them by over 10, and by at most 26. Converging and vibrating the structures again in a triple-zeta basis on every atom moved 21 smaller cases' barriers by 1.2 kJ/mol (1.4%) on average, and by at most 4. The forces leave out the grid's response. Adding it, on a finer grid, moved 34 structures' free energies by 0.3 kJ/mol on average (0.4% of a typical barrier), and by at most 3.", "separate_reactants": {"about": "The zero of every level is the cluster alone at 1 mol/L, and the etchant together with its waters at 1 mol/L, each in the continuum.", "cluster": {"centre": "Si2", "centre's_charge": 0.64, "centre's_neighbours": [{"atoms": "Si2–Ge5", "group": "GeH₃, which leaves", "length_ang": 2.399, "bond_order": 0.94, "charge": 0.19}, {"atoms": "Si2–O1", "group": "OH", "length_ang": 1.68, "bond_order": 0.74, "charge": -0.9, "hydrogen_bonds_accepted": 0, "angle_from_the_leaving_atom": 111}, {"atoms": "Si2–Ge3", "group": "GeH₃", "length_ang": 2.399, "bond_order": 0.94, "charge": 0.19, "angle_from_the_leaving_atom": 109}, {"atoms": "Si2–Ge4", "group": "GeH₃", "length_ang": 2.391, "bond_order": 0.97, "charge": 0.22, "angle_from_the_leaving_atom": 110}], "highest_filled_eV": -9.041, "lowest_empty_eV": 0.87}, "etchant_with_its_waters": {"molecules": "H₂O₂ + 3 H₂O", "highest_filled_eV": -10.452}}, "mechanism": "oxidation in several steps", "lowest_path_found": [{"point": "the reactants' complex", "molecules": "Ge₃SiH₁₀O + H₂O₂ + 3 H₂O", "free_energy_at_25_C_kJ_per_mol": {"ωB97M-V": 20.8, "PBE0-D3(BJ)": 14.4, "r²SCAN-D4": 16.0, "LC-ωPBE-D3(BJ)": 19.2, "ωB97M-V in C-PCM": 29.1}, "energy_without_thermal_terms_by_ωB97M-V_kJ_per_mol": -37.7, "centre": "Si2", "centre's_charge": 0.62, "centre's_neighbours": [{"atoms": "Si2–Ge5", "group": "GeH₃, which leaves", "length_ang": 2.4, "bond_order": 0.94, "charge": 0.19}, {"atoms": "Si2–O1", "group": "OH", "length_ang": 1.676, "bond_order": 0.74, "charge": -0.88, "hydrogen_bonds_accepted": 1, "angle_from_the_leaving_atom": 111}, {"atoms": "Si2–Ge3", "group": "GeH₃", "length_ang": 2.391, "bond_order": 0.97, "charge": 0.23, "angle_from_the_leaving_atom": 112}, {"atoms": "Si2–Ge4", "group": "GeH₃", "length_ang": 2.4, "bond_order": 0.95, "charge": 0.2, "angle_from_the_leaving_atom": 107}], "imaginary_modes_counted_as_real_per_cm": ["18i"]}, {"point": "saddle 1", "what": "Between the two ends of its descents, Si2–O6 forms and H21 moves from O6 to O8.", "unstable_mode_per_cm": "426i", "that_mode_mostly_changes": ["O6–H21", "O8–H21"], "free_energy_at_25_C_kJ_per_mol": {"ωB97M-V": 75.4, "PBE0-D3(BJ)": 71.6, "r²SCAN-D4": 59.6, "LC-ωPBE-D3(BJ)": 80.1, "ωB97M-V in C-PCM": 76.6}, "energy_without_thermal_terms_by_ωB97M-V_kJ_per_mol": 20.8, "note": "By ωB97M-V, with the thermal terms, it lies under a neighbouring minimum, and so is no barrier from that side.", "centre": "Si2", "centre's_charge": 0.75, "centre's_neighbours": [{"atoms": "Si2–Ge5", "group": "GeH₃, which leaves", "length_ang": 2.41, "bond_order": 0.91, "charge": 0.17}, {"atoms": "Si2–O1", "group": "OH", "length_ang": 1.719, "bond_order": 0.66, "charge": -0.85, "hydrogen_bonds_accepted": 1, "angle_from_the_leaving_atom": 123}, {"atoms": "Si2–Ge3", "group": "GeH₃", "length_ang": 2.5, "bond_order": 0.79, "charge": 0.04, "angle_from_the_leaving_atom": 94}, {"atoms": "Si2–Ge4", "group": "GeH₃", "length_ang": 2.401, "bond_order": 0.92, "charge": 0.18, "angle_from_the_leaving_atom": 117}, {"atoms": "Si2–O6", "group": "O(O)", "length_ang": 2.009, "bond_order": 0.32, "charge": -0.47, "hydrogen_bonds_accepted": 1, "angle_from_the_leaving_atom": 85}], "other_changing_bonds": [{"atoms": "O6–H21", "length_ang": 1.275, "bond_order": 0.36}, {"atoms": "O8–H21", "length_ang": 1.152, "bond_order": 0.48}]}, {"point": "intermediate 1", "what": "an adduct", "molecules": "Ge₃SiH₁₁O₃⁻ + H₃O⁺ + 2 H₂O", "free_energy_at_25_C_kJ_per_mol": {"ωB97M-V": 80.2, "PBE0-D3(BJ)": 75.8, "r²SCAN-D4": 63.1, "LC-ωPBE-D3(BJ)": 87.2, "ωB97M-V in C-PCM": 83.4}, "energy_without_thermal_terms_by_ωB97M-V_kJ_per_mol": 18.7, "centre": "Si2", "centre's_charge": 0.8, "centre's_neighbours": [{"atoms": "Si2–Ge5", "group": "GeH₃, which leaves", "length_ang": 2.418, "bond_order": 0.89, "charge": 0.16}, {"atoms": "Si2–O1", "group": "OH", "length_ang": 1.725, "bond_order": 0.65, "charge": -0.85, "hydrogen_bonds_accepted": 1, "angle_from_the_leaving_atom": 124}, {"atoms": "Si2–Ge3", "group": "GeH₃", "length_ang": 2.531, "bond_order": 0.75, "charge": 0.01, "angle_from_the_leaving_atom": 91}, {"atoms": "Si2–Ge4", "group": "GeH₃", "length_ang": 2.404, "bond_order": 0.91, "charge": 0.17, "angle_from_the_leaving_atom": 117}, {"atoms": "Si2–O6", "group": "O(O)", "length_ang": 1.891, "bond_order": 0.41, "charge": -0.51, "hydrogen_bonds_accepted": 1, "angle_from_the_leaving_atom": 85}]}, {"point": "saddle 2", "what": "Between the two ends of its descents, H24 moves from O8 to O1.", "unstable_mode_per_cm": "495i", "that_mode_mostly_changes": ["O1–H24", "O8–H24"], "free_energy_at_25_C_kJ_per_mol": {"ωB97M-V": 84.0, "PBE0-D3(BJ)": 79.9, "r²SCAN-D4": 64.2, "LC-ωPBE-D3(BJ)": 91.6, "ωB97M-V in C-PCM": 89.5}, "energy_without_thermal_terms_by_ωB97M-V_kJ_per_mol": 34.2, "centre": "Si2", "centre's_charge": 0.83, "centre's_neighbours": [{"atoms": "Si2–Ge5", "group": "GeH₃, which leaves", "length_ang": 2.423, "bond_order": 0.88, "charge": 0.15}, {"atoms": "Si2–O1", "group": "OH", "length_ang": 1.743, "bond_order": 0.61, "charge": -0.78, "hydrogen_bonds_accepted": 1, "angle_from_the_leaving_atom": 121}, {"atoms": "Si2–Ge3", "group": "GeH₃", "length_ang": 2.408, "bond_order": 0.91, "charge": 0.16, "angle_from_the_leaving_atom": 121}, {"atoms": "Si2–Ge4", "group": "GeH₃", "length_ang": 2.547, "bond_order": 0.73, "charge": -0.01, "angle_from_the_leaving_atom": 90}, {"atoms": "Si2–O6", "group": "O(O)", "length_ang": 1.834, "bond_order": 0.46, "charge": -0.54, "hydrogen_bonds_accepted": 1, "angle_from_the_leaving_atom": 84}], "other_changing_bonds": [{"atoms": "O1–H24", "length_ang": 1.246, "bond_order": 0.38}, {"atoms": "O8–H24", "length_ang": 1.171, "bond_order": 0.45}]}, {"point": "intermediate 2", "what": "an adduct", "molecules": "Ge₃SiH₁₂O₃ + 3 H₂O", "free_energy_at_25_C_kJ_per_mol": {"ωB97M-V": 70.3, "PBE0-D3(BJ)": 71.7, "r²SCAN-D4": 59.8, "LC-ωPBE-D3(BJ)": 81.0, "ωB97M-V in C-PCM": 71.2}, "energy_without_thermal_terms_by_ωB97M-V_kJ_per_mol": 16.4, "centre": "Si2", "centre's_charge": 0.75, "centre's_neighbours": [{"atoms": "Si2–Ge5", "group": "GeH₃, which leaves", "length_ang": 2.497, "bond_order": 0.77, "charge": 0.08}, {"atoms": "Si2–O1", "group": "OH₂", "length_ang": 1.979, "bond_order": 0.35, "charge": -0.72, "hydrogen_bonds_accepted": 0, "angle_from_the_leaving_atom": 172}, {"atoms": "Si2–Ge3", "group": "GeH₃", "length_ang": 2.403, "bond_order": 0.92, "charge": 0.17, "angle_from_the_leaving_atom": 95}, {"atoms": "Si2–Ge4", "group": "GeH₃", "length_ang": 2.408, "bond_order": 0.91, "charge": 0.17, "angle_from_the_leaving_atom": 95}, {"atoms": "Si2–O7", "group": "O(O)", "length_ang": 1.733, "bond_order": 0.66, "charge": -0.55, "hydrogen_bonds_accepted": 0, "angle_from_the_leaving_atom": 81}], "imaginary_modes_counted_as_real_per_cm": ["49i"]}, {"point": "saddle 3", "what": "Between the two ends of its descents, Ge5–O7 forms, Si2–Ge5 breaks, O6–O7 breaks, H11 moves from O1 to O9, H21 moves from O10 to O6 and H25 moves from O9 to O10.", "unstable_mode_per_cm": "384i", "that_mode_mostly_changes": ["O6–O7", "Ge5–O7"], "free_energy_at_25_C_kJ_per_mol": {"ωB97M-V": 91.2, "PBE0-D3(BJ)": 80.4, "r²SCAN-D4": 49.8, "LC-ωPBE-D3(BJ)": 110.1, "ωB97M-V in C-PCM": 89.3}, "energy_without_thermal_terms_by_ωB97M-V_kJ_per_mol": 38.7, "centre": "Si2", "centre's_charge": 0.81, "centre's_neighbours": [{"atoms": "Si2–Ge5", "group": "GeH₃, which leaves", "length_ang": 2.545, "bond_order": 0.65, "charge": 0.12}, {"atoms": "Si2–O1", "group": "OH₂", "length_ang": 1.876, "bond_order": 0.42, "charge": -0.72, "hydrogen_bonds_accepted": 0, "angle_from_the_leaving_atom": 167}, {"atoms": "Si2–Ge3", "group": "GeH₃", "length_ang": 2.405, "bond_order": 0.91, "charge": 0.17, "angle_from_the_leaving_atom": 95}, {"atoms": "Si2–Ge4", "group": "GeH₃", "length_ang": 2.404, "bond_order": 0.92, "charge": 0.16, "angle_from_the_leaving_atom": 94}, {"atoms": "Si2–O7", "group": "O(O)", "length_ang": 1.71, "bond_order": 0.67, "charge": -0.56, "hydrogen_bonds_accepted": 0, "angle_from_the_leaving_atom": 72}], "other_changing_bonds": [{"atoms": "O1–H11", "length_ang": 1.022, "bond_order": 0.66}, {"atoms": "Ge5–O7", "length_ang": 2.588, "bond_order": 0.14}, {"atoms": "O6–O7", "length_ang": 1.612, "bond_order": 0.82}, {"atoms": "O9–H11", "length_ang": 1.558, "bond_order": 0.18}]}, {"point": "the products' complex", "molecules": "Ge₃SiH₁₀O₂ + 4 H₂O", "free_energy_at_25_C_kJ_per_mol": {"ωB97M-V": -428.9, "PBE0-D3(BJ)": -410.7, "r²SCAN-D4": -422.3, "LC-ωPBE-D3(BJ)": -423.1, "ωB97M-V in C-PCM": -423.0}, "energy_without_thermal_terms_by_ωB97M-V_kJ_per_mol": -493.6, "centre": "Si2", "centre's_charge": 1.1, "centre's_neighbours": [{"atoms": "Si2–Ge5", "group": "GeH₃(O), which leaves", "length_ang": 3.21, "bond_order": 0, "charge": 0.81}, {"atoms": "Si2–O1", "group": "OH", "length_ang": 1.664, "bond_order": 0.75, "charge": -0.89, "hydrogen_bonds_accepted": 1}, {"atoms": "Si2–Ge3", "group": "GeH₃", "length_ang": 2.394, "bond_order": 0.92, "charge": 0.17}, {"atoms": "Si2–Ge4", "group": "GeH₃", "length_ang": 2.396, "bond_order": 0.93, "charge": 0.17}, {"atoms": "Si2–O6", "group": "O(Ge)", "length_ang": 1.65, "bond_order": 0.76, "charge": -0.96, "hydrogen_bonds_accepted": 1}]}], "barrier": {"at_25_C_kJ_per_mol": {"ωB97M-V": 91.2, "PBE0-D3(BJ)": 80.4, "r²SCAN-D4": 64.2, "LC-ωPBE-D3(BJ)": 110.1, "ωB97M-V in C-PCM": 89.5}, "range_over_the_methods_kJ_per_mol": 45.9, "that_range_as_percent_of_ωB97M-V's_barrier": 50, "by_ωB97M-V_it_runs": "from the separate reactants to saddle 3", "its_parts_by_ωB97M-V_kJ_per_mol": {"energy_in_a_vacuum": -13.0, "the_continuum": 51.7, "zero_point_energy": -1.7, "thermal_enthalpy": 0.7, "minus_T_times_entropy": 53.5}, "the_same_rise_by_the_structures'_B3LYP-D4_kJ_per_mol": 81.6}, "rates": [{"celsius": 25, "barrier_by_ωB97M-V_kJ_per_mol": 91.2, "log10_of_the_rate_per_second_with_1_mol_per_L_of_etchant": {"ωB97M-V": -3.2, "PBE0-D3(BJ)": -1.3, "r²SCAN-D4": 1.6, "LC-ωPBE-D3(BJ)": -6.5, "ωB97M-V in C-PCM": -2.9}, "log10_of_the_dilute_rate_constant_from_the_separate_reactants_by_ωB97M-V_L_per_mol_s": -3.2}, {"celsius": 80, "barrier_by_ωB97M-V_kJ_per_mol": 101.7, "log10_of_the_rate_per_second_with_1_mol_per_L_of_etchant": {"ωB97M-V": -2.2, "PBE0-D3(BJ)": -0.6, "r²SCAN-D4": 1.8, "LC-ωPBE-D3(BJ)": -5.0, "ωB97M-V in C-PCM": -2.0}}], "another_path": {"mechanism": "oxidation in several steps", "points": ["the reactants' complex", "saddle 1", "intermediate 1", {"point": "saddle 4", "what": "Between the two ends of its descents, Ge5–O7 forms, Si2–Ge5 breaks, O6–O7 breaks, H11 moves from O1 to O6 and H24 moves from O8 to O1.", "unstable_mode_per_cm": "335i", "that_mode_mostly_changes": ["O6–O7", "Ge5–O7"], "free_energy_at_25_C_kJ_per_mol": {"ωB97M-V": 98.9, "PBE0-D3(BJ)": 83.6, "r²SCAN-D4": 54.1, "LC-ωPBE-D3(BJ)": 115.4, "ωB97M-V in C-PCM": 101.3}, "energy_without_thermal_terms_by_ωB97M-V_kJ_per_mol": 42.7, "centre": "Si2", "centre's_charge": 0.84, "centre's_neighbours": [{"atoms": "Si2–Ge5", "group": "GeH₃, which leaves", "length_ang": 2.553, "bond_order": 0.66, "charge": 0.1}, {"atoms": "Si2–O1", "group": "OH", "length_ang": 1.773, "bond_order": 0.54, "charge": -0.84, "hydrogen_bonds_accepted": 1, "angle_from_the_leaving_atom": 159}, {"atoms": "Si2–Ge3", "group": "GeH₃", "length_ang": 2.432, "bond_order": 0.87, "charge": 0.13, "angle_from_the_leaving_atom": 91}, {"atoms": "Si2–Ge4", "group": "GeH₃", "length_ang": 2.397, "bond_order": 0.92, "charge": 0.16, "angle_from_the_leaving_atom": 97}, {"atoms": "Si2–O7", "group": "O(O)", "length_ang": 1.754, "bond_order": 0.6, "charge": -0.54, "hydrogen_bonds_accepted": 1, "angle_from_the_leaving_atom": 72}], "other_changing_bonds": [{"atoms": "O1–H24", "length_ang": 1.392, "bond_order": 0.27}, {"atoms": "Ge5–O7", "length_ang": 2.604, "bond_order": 0.13}, {"atoms": "O6–O7", "length_ang": 1.591, "bond_order": 0.84}, {"atoms": "O8–H24", "length_ang": 1.08, "bond_order": 0.56}]}, "the products' complex"], "barrier_at_25_C_kJ_per_mol": {"ωB97M-V": 98.9, "PBE0-D3(BJ)": 83.6, "r²SCAN-D4": 63.1, "LC-ωPBE-D3(BJ)": 115.4, "ωB97M-V in C-PCM": 101.3}}, "net_reaction": {"about": "That bond's reaction with the neutral reagent, between separate molecules in the continuum with no explicit water, each at 1 mol/L but for water, which is pure. The path's own products may differ from these, as by taking up water. Against eight measured equilibria, ωB97M-V's net reactions are 28 kJ/mol (109%) too favourable for the four in which HF replaces a borate's OH, and 6 (47%) off on average for the rest.", "smiles": "OO + O[Si]([GeH3])([GeH3])[GeH3] >> O + O[Si]([GeH3])([GeH3])[O][GeH3]", "free_energy_at_25_C_kJ_per_mol": {"ωB97M-V": -446.1, "PBE0-D3(BJ)": -423.2, "r²SCAN-D4": -434.9, "LC-ωPBE-D3(BJ)": -439.2, "CCSD(T)": -451.6, "ωB97M-V in C-PCM": -443.7}, "energy_without_thermal_terms_by_ωB97M-V_kJ_per_mol": -460.7}, "starts_in_the_search": 8290, "series": ["Si–GeH₃, with OH or GeH₃ on the centre, in which what changes is the number of GeH₃ groups on the centre", "Si(OH)–GeH₃, with SiH₃ or GeH₃ on the centre, in which what changes is the number of GeH₃ groups on the centre", "M(OH) with three M′H₃ groups, one of which leaves, in which what changes is the elements M and M′", "Si(GeH₃)₂(OH)–GeH₃ with each etchant"], "structures_ang": {"the separate cluster": ["O -1.601 1.310 -0.637", "Si -0.357 0.302 -0.127", "Ge -1.096 -1.977 -0.010", "Ge 0.245 1.088 2.049", "Ge 1.526 0.444 -1.608", "H -1.980 1.153 -1.516", "H -2.286 -2.132 0.962", "H -1.546 -2.491 -1.396", "H 0.051 -2.884 0.485", "H -0.954 1.015 3.019", "H 0.738 2.549 1.998", "H 1.381 0.213 2.617", "H 2.654 -0.492 -1.122", "H 1.140 0.020 -3.042", "H 2.087 1.881 -1.673"], "the reactants' complex": ["O -0.337 1.127 0.858", "Si 0.443 1.017 -0.621", "Ge 2.794 1.069 -0.185", "Ge -0.139 2.903 -1.986", "Ge -0.221 -0.959 -1.811", "O -0.217 -1.750 2.515", "O 0.226 -0.453 2.956", "O 1.937 -2.615 1.166", "O -2.970 0.883 0.748", "O -2.589 -1.786 1.076", "H -1.340 1.116 0.823", "H 3.200 2.424 0.433", "H 3.566 0.887 -1.507", "H 3.250 -0.038 0.791", "H -1.663 2.948 -2.239", "H 0.567 2.822 -3.356", "H 0.269 4.233 -1.315", "H 0.557 -1.053 -3.142", "H -1.728 -0.901 -2.147", "H 0.026 -2.263 -1.023", "H 0.576 -2.101 2.017", "H 0.019 0.134 2.177", "H 2.509 -1.836 1.061", "H 1.627 -2.803 0.265", "H -3.303 1.073 -0.142", "H -2.394 -2.202 0.222", "H -2.940 -0.107 0.812", "H -1.725 -1.772 1.553"], "saddle 1": ["O 1.247 -0.996 -0.917", "Si -0.329 -0.324 -1.055", "Ge 0.166 0.854 -3.203", "Ge -2.100 -1.698 -1.915", "Ge -0.981 1.698 0.083", "O -0.550 -1.193 0.743", "O -0.145 -2.588 0.734", "O 0.787 -0.401 2.603", "O 2.868 0.052 1.068", "O -0.145 1.773 3.794", "H 1.754 -1.036 -1.742", "H -1.094 1.450 -3.894", "H 1.139 2.065 -3.070", "H 0.827 -0.035 -4.303", "H -1.548 -2.769 -2.887", "H -2.941 -2.440 -0.850", "H -3.074 -0.825 -2.743", "H -1.873 1.524 1.336", "H -1.760 2.588 -0.913", "H 0.268 2.499 0.521", "H 0.106 -0.736 1.736", "H 0.695 -2.534 0.228", "H 0.427 0.428 3.040", "H 1.655 -0.169 2.150", "H 3.626 -0.531 1.228", "H 2.393 -0.342 0.296", "H -0.889 2.109 3.266", "H -0.528 1.577 4.665"], "intermediate 1": ["O 1.294 -1.029 -0.859", "Si -0.321 -0.437 -0.996", "Ge 0.248 0.915 -3.058", "Ge -1.953 -1.801 -2.116", "Ge -1.139 1.536 0.137", "O -0.591 -1.305 0.662", "O -0.160 -2.701 0.654", "O 0.702 -0.532 2.674", "O 2.772 -0.050 1.233", "O -0.314 1.522 3.898", "H 1.822 -1.002 -1.671", "H -0.987 1.442 -3.849", "H 1.088 2.206 -2.795", "H 1.087 0.160 -4.141", "H -1.300 -2.689 -3.206", "H -2.773 -2.747 -1.204", "H -2.969 -0.899 -2.859", "H -2.029 1.329 1.389", "H -1.964 2.377 -0.867", "H 0.048 2.426 0.582", "H 0.087 -0.816 1.874", "H 0.726 -2.622 0.241", "H 0.311 0.288 3.129", "H 1.578 -0.267 2.216", "H 2.943 0.894 1.086", "H 2.326 -0.367 0.407", "H -0.896 2.001 3.284", "H 0.363 2.169 4.156"], "saddle 2": ["O 0.444 0.575 -0.801", "Si 0.160 -0.303 0.677", "Ge 2.083 -0.886 2.002", "Ge -0.194 1.863 1.968", "Ge -2.065 -1.050 1.280", "O 0.211 -1.851 -0.305", "O 1.487 -2.102 -0.980", "O -0.498 0.037 -2.961", "O -1.476 -2.266 -2.355", "O 1.097 3.149 -1.012", "H 0.664 1.549 -0.789", "H 1.835 -0.521 3.488", "H 2.508 -2.376 1.970", "H 3.324 -0.062 1.572", "H -1.300 2.828 1.428", "H 1.053 2.799 2.104", "H -0.617 1.627 3.452", "H -3.111 -0.088 0.660", "H -2.247 -0.949 2.813", "H -2.487 -2.484 0.872", "H 0.208 -0.073 -3.620", "H 1.420 -1.556 -1.784", "H -0.944 -0.876 -2.840", "H -0.020 0.290 -1.922", "H -2.406 -2.225 -2.082", "H -0.951 -2.238 -1.510", "H 0.308 3.704 -1.123", "H 1.514 3.485 -0.202"], "intermediate 2": ["O -0.459 0.604 1.258", "Si 0.629 0.399 -0.382", "Ge 1.845 -1.386 0.671", "Ge 1.433 2.641 -0.025", "Ge 1.699 0.123 -2.621", "O -2.110 -0.121 -0.718", "O -0.782 0.054 -1.327", "O -2.175 2.630 1.068", "O -1.538 -1.584 2.257", "O -1.729 -2.810 -0.199", "H -0.901 -0.215 1.642", "H 1.759 -1.444 2.215", "H 1.335 -2.749 0.137", "H 3.341 -1.299 0.290", "H 0.685 3.628 -0.956", "H 1.292 3.188 1.415", "H 2.928 2.726 -0.411", "H 3.243 0.338 -2.583", "H 1.204 1.105 -3.724", "H 1.525 -1.290 -3.256", "H -0.845 -3.094 -0.487", "H -2.113 -1.098 -0.579", "H -2.619 2.590 0.206", "H -1.148 1.329 1.211", "H -1.625 -2.157 1.461", "H -1.663 3.454 1.043", "H -2.327 -3.538 -0.429", "H -0.883 -2.024 2.820"], "saddle 3": ["O -0.516 0.412 1.224", "Si 0.663 0.295 -0.231", "Ge 1.514 2.507 0.177", "Ge 1.879 -1.516 0.779", "Ge 1.778 0.042 -2.504", "O -2.094 -0.065 -0.907", "O -0.559 0.014 -1.394", "O -2.178 2.434 1.195", "O -1.521 -1.773 2.155", "O -2.090 -2.726 -0.309", "H -0.942 -0.436 1.604", "H 1.371 2.985 1.642", "H 3.011 2.589 -0.197", "H 0.775 3.537 -0.711", "H 3.374 -1.431 0.399", "H 1.791 -1.570 2.323", "H 1.357 -2.870 0.243", "H 3.318 0.222 -2.327", "H 1.369 1.086 -3.578", "H 1.608 -1.347 -3.179", "H -2.128 -1.790 -0.630", "H -2.500 0.141 -1.767", "H -2.596 2.481 0.319", "H -1.194 1.161 1.219", "H -1.716 -2.267 1.316", "H -1.665 3.255 1.269", "H -1.297 -3.101 -0.721", "H -0.812 -2.269 2.592"], "the products' complex": ["O 0.047 -1.522 0.305", "Si -0.581 -0.673 -0.981", "Ge -2.967 -0.875 -0.993", "Ge 0.487 -1.593 -2.919", "Ge 1.111 2.030 -1.337", "O -0.261 0.937 -0.809", "O -1.299 -0.983 2.556", "O 1.804 1.529 2.693", "O -0.846 1.629 1.918", "O 2.560 -0.545 1.050", "H -0.445 -1.420 1.170", "H -3.591 -0.150 0.220", "H -3.411 -2.353 -0.944", "H -3.562 -0.247 -2.272", "H 0.342 -0.650 -4.131", "H -0.158 -2.945 -3.290", "H 1.992 -1.836 -2.678", "H 1.392 2.915 -0.120", "H 0.572 2.815 -2.540", "H 2.286 1.111 -1.705", "H -1.245 -0.001 2.415", "H -2.239 -1.202 2.465", "H 2.115 0.781 2.124", "H 1.918 1.216 3.603", "H -0.749 1.504 0.952", "H 0.087 1.657 2.242", "H 1.705 -0.948 0.773", "H 2.933 -0.181 0.231"], "saddle 4": ["O -0.561 -0.946 1.386", "Si 0.585 -0.744 0.048", "Ge 1.624 1.201 1.074", "Ge 2.040 -2.623 0.367", "Ge 1.477 -0.067 -2.246", "O -1.943 -1.859 -0.627", "O -0.649 -1.094 -1.148", "O -1.746 0.994 2.353", "O -1.841 2.627 0.448", "O -2.199 1.141 -1.763", "H -1.296 -1.525 1.085", "H 1.332 1.403 2.585", "H 3.164 1.104 0.932", "H 1.230 2.532 0.378", "H 3.463 -2.345 -0.171", "H 2.195 -3.037 1.852", "H 1.521 -3.874 -0.387", "H 2.939 0.442 -2.051", "H 0.745 1.107 -2.954", "H 1.588 -1.190 -3.317", "H -3.112 0.821 -1.809", "H -1.755 -2.742 -0.992", "H -1.783 1.706 1.576", "H -1.206 0.144 1.964", "H -0.960 3.023 0.346", "H -1.218 1.377 3.075", "H -1.654 0.333 -1.620", "H -1.983 2.092 -0.383"]}, "run_times": ["search by a learned potential (OrbMol-v2) plus a model of solvation (28 atoms): 550 s on 32 vCPUs (AMD EPYC).", "convergence of saddles, with the descents to their ends, by B3LYP-D4 in C-PCM water, in PySCF, 5 runs (28 atoms): 828 to 2,657 s each on 16 vCPUs (AMD EPYC).", "relaxation of the lowest candidates by B3LYP-D4 in C-PCM water, in PySCF, 4 runs (28 atoms): 519 to 678 s each on 16 vCPUs (AMD EPYC).", "vibrations by B3LYP-D4 in C-PCM water, in PySCF, 8 runs (28 atoms): 692 to 935 s each on 32 vCPUs (AMD EPYC, Intel Xeon).", "search by a learned potential (OrbMol-v2) plus a model of solvation, 3 runs (13 to 16 atoms): 23 to 121 s each on 16 vCPUs (AMD EPYC).", "relaxation of the lowest candidates by B3LYP-D4 in C-PCM water, in PySCF, 2 runs (15 to 16 atoms): 36 to 422 s each on 8 vCPUs (AMD EPYC).", "vibrations by B3LYP-D4 in C-PCM water, in PySCF, 2 runs (15 to 16 atoms): 199 to 282 s each on 16 vCPUs (AMD EPYC, Intel Xeon).", "relaxation of the lowest candidates by B3LYP-D4 in C-PCM water, in PySCF, 3 runs (3 to 13 atoms): 17 to 130 s each on 4 vCPUs (AMD EPYC).", "vibrations by B3LYP-D4 in C-PCM water, in PySCF, 3 runs (3 to 13 atoms): 7 to 184 s each on 4 vCPUs (AMD EPYC, Intel Xeon).", "search by a learned potential (OrbMol-v2) plus a model of solvation, 2 runs (3 to 4 atoms): 10 to 60 s each on 4 vCPUs (AMD EPYC).", "def2-TZVPD single points in PySCF, in four functionals in SMD water, and in ωB97M-V also in C-PCM and a vacuum, 8 runs (28 atoms): 541 to 787 s each on 8 vCPUs (AMD EPYC, Intel Xeon).", "def2-TZVPD single points in PySCF, in four functionals in SMD water, and in ωB97M-V also in C-PCM and a vacuum, 5 runs (3 to 16 atoms): 18 to 400 s each on 4 vCPUs (AMD EPYC, Intel Xeon)."]}